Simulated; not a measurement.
{"film": "amorphous In–Ga–Zn oxide (In:Ga:Zn = 1:4:1)", "defect": "one added H", "method": "Plane-wave PAW DFT in VASP 6.6.1, with the potentials In_d, Ga_d_GW, Zn, O and H, at 450 eV, in a periodic amorphous cell of about 72 metal atoms, made self-consistent at the one k-point (¼, ¼, ¼). Each run begins with a rough one in PBEsol, which in a charged cell gives a BRMIX warning, as it starts from neutral atoms. Every run is a single point at a structure that r²SCAN relaxed in our DFT code, in a cell that a learned potential had quenched. A defect's structure is a minimum from a search about one site. It needn't be the lowest there, nor its charge the stable one. The cell has one defect for about 100 O, and a uniform background cancels any charge. Its O are matched to the perfect film's by the least movement, which also names any vacant site, and a distance from the defect is from the nearest of that site and its H. r²SCAN and LAK are meta-GGAs, and HSE06 is a screened hybrid. A shift is a core electron's binding energy, as XPS sees it, less its element's mean in the perfect cell. An initial-state shift has no hole, and is that of the depth of r²SCAN's 1s level, for the metals too. A shift with the hole comes from the cost in total energy of taking an electron from one atom's O 1s, In 3d, Ga 2p or Zn 2p shell and out of the cell, while the valence electrons relax, without spin, and the atoms and the other core electrons are held. That cost less the 1s level's depth is set against its mean over eight O, or two atoms of that metal, drawn at random from the perfect cell, and the difference is added to the initial-state shift. A defect's cell is aligned with the perfect one on the levels of the half of the atoms that lie furthest from the defect. The atoms described are any hydroxyl's O, the nearest metal to any H on metal and, where electrons are trapped, the nearby metal or pair of metals whose spheres gain most s electrons in r²SCAN. Beside an H, those must also match the metals that hold the electrons in our DFT code. If that leaves no O or no metal, the most changed one is added, which is that within 4 Å whose 1s level the defect moves most, up or down. In, Ga and Zn count as bonded to O within 2.65, 2.35 and 2.5 Å, and to H within 2.45, 2.2 and 2.25, and H to O within 1.3.", "film's_making": "The film is modelled by 8 cubic, periodic and stoichiometric cells of 174 atoms, with no surface and no hydrogen of their own. A learned potential cooled each from a melt, at 10 K/ps from 1,900 to 700 K, at no pressure. r²SCAN relaxed the cells to zero pressure, though a cube keeps a shear stress of about 1 GPa, and aged them: it put a vacancy (neutral, and +2) or a proton at each O, or a hydride beside each metal atom, relaxed, undid that and relaxed again, and kept any form that was over 0.04 eV lower with no O–O or metal–metal bond. A wider search can still find lower ones. A sputtered or ALD film isn't made so, and its structure may differ.", "known_errors": "An initial-state shift can have the wrong sign beside a defect: in our first 450 or so defects, r²SCAN's hole added 0.4 to 1.0 eV at a hydroxyl, and took 0.3 to 1.0 eV from a metal with trapped electrons, 0.2 ± 0.1 from a hydride's metal and 0.1 ± 0.2 from an O beside a vacancy. Beside a charged defect that was alone, with no free carriers, the shifts would be roughly 0.2 eV higher for each positive charge and lower for each negative one, which can be 100% of them, and that isn't added. The few drawn atoms leave the zero of the shifts with a hole unsure by about 0.04 eV, or 8% of a shift of 0.5 eV. In five defects' cells, a cutoff of 600 eV or four k-points moved r²SCAN's shifts by at most 0.01 eV, or 2% of their mean size. Between gases, such shifts were within about 5% of those of PySCF with all electrons, though each metal had only two or three gases. No larger cell was tried, and no second code has repeated a film.", "lab_check": "Against hydroxyls' measured O 1s shifts in eight crystalline hydroxides and oxyhydroxides, r²SCAN's were 14% (0.16 eV) off on average, mostly too small, which passes our bar of 25%. LAK's and HSE06's were 12% off. In amorphous InGaZnO₄, ZnGa₂O₄ and ZnAl₂O₄, seven separations of O 1s from a metal's line, less the same in that metal's own oxide, were 92% (0.23 eV) off in r²SCAN, which misses that bar, though the sources themselves scatter by 0.1 to 0.3 eV. The shifts of metal–metal bonds in GaSe and InSe had the right sign and were 33% too small, but are too few for a test. No shift at a vacancy or a hydride was checked.", "series": "XPS shifts: added H atoms in amorphous In–Ga–Zn oxide (In:Ga:Zn = 1:4:1)", "cell": {"name": "cell 7, site 89, from a search of the whole cell", "atoms_with_no_defect": "In12 Ga48 Zn12 O102", "side_Å": 12.89, "film's_density_g/cm³": 5.53}, "charge": "−1", "hydrogen_is": "a hydroxyl", "atoms_within_4_Å_of_the_defect_or_described_below,_by_their_numbers_in_this_cell,_xyz_in_Å": "H 174: 0.00 0.00 0.00; O 113: -0.39 0.13 -0.98; O 143: 0.59 -0.53 1.16; Ga 57: 1.67 -1.62 0.17; Ga 33: -1.09 -1.47 -1.63; Ga 28: -1.54 1.57 -1.13; O 124: 2.54 -0.56 -1.01; O 111: -1.69 0.33 2.25; O 136: 0.60 -2.70 -0.90; Ga 30: -0.57 -1.19 2.61; O 117: -1.03 2.80 0.10; O 147: -2.42 -1.88 -0.46; In 2: 2.09 0.51 2.52; In 7: -3.26 -0.45 1.08; O 115: -3.28 0.96 -0.66; O 100: 0.51 2.08 2.75; Zn 66: 3.42 0.62 0.28; O 122: 1.40 2.78 -1.58; O 89: 0.04 -2.89 2.05; O 167: -1.16 1.99 -2.93; O 78: -2.40 -0.51 -2.84; Ga 39: -1.31 1.99 3.00; Zn 62: 2.61 -0.55 -2.87; O 102: -0.48 -2.32 -3.14; Ga 16: 0.69 2.26 -3.17", "about_this_form": ["Unlike most, this form came from a search of the whole cell, and its H lies within 3.5 Å of the site.", "Its H is bonded as at charge +1, and metals nearby trap the two further electrons. Except in Ga-rich films with no In, such forms nearly always lie over their site's form at +1 in HSE06, even with the Fermi level at the conduction edge.", "The film doesn't go back once this defect is undone, so its changes include a lasting rearrangement."], "atoms": [{"line": "O 1s of atom 113", "is": "a hydroxyl's O", "neighbours_(and_how_many_O_each_metal_has)": "Ga at 1.85 Å (4 O), Ga at 1.87 Å (5 O); H at 1.062 Å", "from_the_defect_Å": 1.06, "in_the_perfect_film": "Ga at 1.85 Å (5 O), Ga at 1.87 Å (4 O), Ga at 2.06 Å (5 O)", "moved_from_there_Å": 0.47, "initial-state_shift_in_r²SCAN_eV": 0.57, "of_which_the_change_from_the_perfect_film_eV": 0.56, "shift_with_the_hole_eV": {"r²SCAN": 1.08, "LAK": 1.17, "HSE06": 1.08}}, {"line": "In 3d of atom 2", "is": "a metal with a share of the trapped electrons", "neighbours": "O at 2.23, 2.24, 2.28, 2.36 and 2.45 Å; nearest metal Zn at 2.61 Å", "from_the_defect_Å": 3.31, "in_the_perfect_film": "O at 2.00, 2.08, 2.09, 2.10 and 2.24 Å; nearest metal Ga at 3.02 Å", "moved_from_there_Å": 0.54, "s_electrons_gained_in_r²SCAN": 0.15, "initial-state_shift_in_r²SCAN_eV": -0.25, "of_which_the_change_from_the_perfect_film_eV": 0.2, "shift_with_the_hole_eV": {"r²SCAN": -0.74, "LAK": -0.78, "HSE06": -0.87}}, {"line": "Zn 2p of atom 66", "is": "a metal with a share of the trapped electrons", "neighbours": "O at 1.89, 1.95 and 2.09 Å; nearest metal In at 2.61 Å", "from_the_defect_Å": 3.49, "in_the_perfect_film": "O at 1.85, 1.97, 1.99 and 2.07 Å; nearest metal Ga at 2.79 Å", "moved_from_there_Å": 0.48, "s_electrons_gained_in_r²SCAN": 0.07, "initial-state_shift_in_r²SCAN_eV": 0.41, "of_which_the_change_from_the_perfect_film_eV": 0.19, "shift_with_the_hole_eV": {"r²SCAN": -0.36, "LAK": -0.48, "HSE06": -0.45}}], "other_atoms_within_4_Å": {"columns": "the atom (and its neighbours), its distance from the defect in Å, its initial-state shift in r²SCAN, and the change in that from the perfect film, in eV", "rows": ["O 143 (InGa2, was InGaZn) 1.41 -0.49 -0.06", "Ga 57 (4 O, was 5 O) 2.33 -0.15 -0.19", "Ga 33 (5 O) 2.45 0.22 0.35", "Ga 28 (4 O) 2.48 0.45 0.12", "O 124 (GaZn2, was Ga2Zn2) 2.79 -0.59 -0.35", "O 111 (InGa2) 2.84 -0.37 -0.21", "O 136 (Ga3Zn) 2.91 0.53 0.19", "Ga 30 (5 O) 2.92 0.00 0.13", "O 117 (InGa2) 2.98 0.01 0.11", "O 147 (In2GaZn) 3.10 -0.14 0.24", "In 7 (6 O) 3.46 -0.20 0.12", "O 115 (In2Ga2) 3.48 0.82 0.18", "O 100 (InGa2) 3.49 -0.61 0.09", "O 122 (InGa2) 3.49 -0.13 0.07", "O 89 (Ga2Zn, was Ga2) 3.54 -0.47 0.00", "O 167 (Ga3) 3.73 0.77 0.25", "O 78 (InGa2) 3.75 -0.22 0.14", "Ga 39 (4 O) 3.83 -0.40 0.05", "Zn 62 (4 O) 3.92 -0.03 -0.01", "O 102 (Ga3Zn) 3.94 0.36 -0.03", "Ga 16 (4 O) 3.96 0.42 0.18"]}, "initial-state_shifts_in_r²SCAN_of_the_cell's_101_O_other_than_a_hydroxyl's": {"mean_change_from_the_perfect_film_of_the_13_within_4_Å_eV": 0.05, "greatest_eV": {"here": 0.98, "at_the_same_sites_in_the_perfect_film": 1.22}, "number_over_+0.8_eV": {"here": 2, "at_the_same_sites_in_the_perfect_film": 3}}, "rough_addition_to_the_shifts_beside_the_defect_if_it_were_alone,_with_no_background_or_free_carriers,_as_a_point_charge_in_the_film's_calculated_static_permittivity_eV": -0.22, "mean_seconds_for_one_hole_on_16_vCPUs,_with_the_last_two_starting_from_r²SCAN's_orbitals": {"the start in PBEsol": 326, "r²SCAN": 500, "LAK": 536, "HSE06": 3069}, "run_times": ["r²SCAN ground state, with core levels and field gradients, in VASP, 2 runs (174 to 175 atoms): 809 to 881 s each on 16 vCPUs (AMD EPYC).", "single points with a core hole in r²SCAN, then LAK, then HSE06, in VASP, 3 runs (175 atoms): 3,640 to 4,885 s each on 16 vCPUs (AMD EPYC, Intel Xeon).", "LAK ground state, with core levels and field gradients, in VASP (175 atoms): 913 s on 16 vCPUs (AMD EPYC).", "HSE06 ground state, with core levels and field gradients, in VASP (175 atoms): 3,509 s on 16 vCPUs (AMD EPYC)."]}